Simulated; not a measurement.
{"formula": "CH3EuO7S", "space_group": "P4_3", "property": "magnetic ordering temperature, exchange couplings and magnons", "method": {"name": "r²SCAN+U (U = 5.4 eV on Eu) linear response, with a classical Monte Carlo", "program": "The DFT code and UppASD 6.0.2", "known_error": "Our tests had too few crystals with such spins to give its error."}, "notes": ["These values belong to the calculated collinear order, which may well not be the real one, and another order would have others.", "The spins are turned slightly, with all the electrons free to relax, and the energy is mapped on E = −Σ J e·e over pairs of unit vectors, so a positive J favours parallel spins.", "The response is on a k-mesh of 54 points, with 532 empty bands and a smearing of 0.05 eV.", "The Curie–Weiss temperature is much rougher than an ordering temperature, and can have the wrong sign where couplings compete.", "With the same couplings, quantum spins S would have mean-field and Curie–Weiss temperatures (S + 1)/S times as large as these classical ones.", "The model leaves out the spins' dipolar energy, which matters where they order at a few kelvin.", "With a U the couplings and magnons may still be too strong. Classical spins order too low, which can hide that in the temperature.", "The remaining notes are on the crystal's structure and ground state.", "r²SCAN puts Eu's filled 4f levels too high, which narrows the gap of a compound of divalent Eu or closes it, and its volume can be 5% too small. It also binds trivalent Eu too weakly, by about 0.6 eV for each Eu atom beyond its usual error, in our test against measurement.", "Beside the open 4f shell of trivalent Ce, Eu or Yb, the gap in r²SCAN+rVV10 usually opens at the 4f levels, and was 4 to 8 times too narrow in our tests on five oxides.", "r²SCAN+rVV10 can choose the wrong magnetic order, or give one to a crystal that really has none."], "caution": "Some of these results are doubtful; see the notes after them.", "structure": {"cell": {"a": 6.905, "c": 11.47}, "sites": [["Eu", "4a", 0.1214, 0.3785, 0], ["H", "4a", 0.0463, 0.8725, 0.9568], ["H", "4a", 0.179, 0.6074, 0.7776], ["H", "4a", 0.3881, 0.5523, 0.8202], ["C", "4a", 0.1303, 0.8758, 0.0379], ["S", "4a", 0.2249, 0.386, 0.3114], ["O", "4a", 0.0371, 0.8221, 0.332], ["O", "4a", 0.096, 0.3852, 0.2095], ["O", "4a", 0.1101, 0.4222, 0.4172], ["O", "4a", 0.1741, 0.7183, 0.0865], ["O", "4a", 0.1986, 0.6799, 0.5769], ["O", "4a", 0.2572, 0.5832, 0.8466], ["O", "4a", 0.3746, 0.5404, 0.2982]], "relaxed_in": "r²SCAN+rVV10", "starting_structure": "a measured one from the Crystallography Open Database"}, "values": {"curie_temperature_K": null}, "ground_state": {"method": "r²SCAN+rVV10", "program": "dft", "energy_above_hull_meV_per_atom": 43, "magnetic_order": "ferromagnetic"}, "notes_on_the_results": {"notes": ["None of the figures below is given as a value, since its Eu has the moment of the trivalent ion, whose real orbital moment cancels its spin, so that the real crystal may lack the model's spins on Eu.", "In this calculation it is an insulator. Its spins are Eu 6.00 μB, with what they induce around them.", "The chief couplings in meV, each with the first atom's number of such neighbours: Eu–Eu +0.01 (4 at 4.83 Å), +0.02 (2 at 6.21 Å), −0.01 (4 at 6.82 Å), −0.01 (4 at 6.91 Å).", "All of one atom's couplings add up to: Eu −0.02 meV. The model fades them out between 7 and 14 Å, and each sum is of the faded ones, though the chief couplings are given whole.", "Cooled in UppASD, the model ends in a spiral with a period of about 4.2 Å, 0.06 meV per spin below this order. In that state the Eu–Eu pairs at 6.82 Å that are parallel in this order have a mean cosine of 0.00, and the Eu–Eu pairs at 6.91 Å that are parallel in this order have a mean cosine of −1.00.", "In a classical Monte Carlo (UppASD) the cooled state orders at 0.18 K, against 0.37 K in mean field. That state isn't the collinear order that was calculated. Couplings from small turns may not hold so far from the calculated order, so they suggest only that turning some spins would lower it. The Curie–Weiss temperature is −0.07 K for these classical spins.", "In our tests this response put near neighbours' couplings up to about 4 meV too far in favour of the order that it started from. With couplings as weak as these, that can decide whether the order is stable, and raise its temperature and its magnons' energies and speeds.", "The remaining notes are on the crystal's structure and ground state.", "Its Eu has a moment of about 6 μB, which marks it as trivalent, or nearly so. The real trivalent ion has no moment in its ground state, since its orbital moment, which is left out here, cancels its spin. r²SCAN+rVV10 also puts its one empty majority-spin 4f level at or just above the Fermi level, which closes any real gap or makes it far too narrow."]}, "run_times": {"this_property": ["r²SCAN+U single point (52 atoms, 36 k-points, spin-polarised, light settings): 38 s on 16 vCPUs (AMD EPYC).", "r²SCAN+U single point with exchange couplings (52 atoms, 54 k-points, spin-polarised): 15 min on 32 vCPUs (AMD EPYC).", "UppASD, classical Heisenberg Monte Carlo temperature scan with the model's ground state (4 spins and 176 couplings per cell, supercells of some thousands of spins): 40 s on 16 vCPUs (AMD EPYC).", "Together these used 8.2 vCPU-hours."]}}